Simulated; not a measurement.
{"formula": "Sc5TiNi6", "space_group": "Immm", "property": "electric field gradients and quadrupole couplings", "method": {"name": "r²SCAN", "program": "dft", "known_error": "In our tests on 74 crystals, 83 quadrupole couplings of various elements lay typically 10% from the measured ones, and within 25% four times in five, though small ones can be far off."}, "notes": ["The gradients are for atoms at rest. Vzz is the tensor's principal value of largest size. A coupling is the size of eQVzz/h, for the isotope's tabulated quadrupole moment Q (Stone, IAEA, INDC(NDS)-0833, 2021). A site's number counts its element's sites in the structure's order."], "caution": "Some of these results are doubtful; see the notes after them.", "structure": {"cell": {"a": 4.396, "b": 6.254, "c": 13.303}, "sites": [["Sc", "2a", 0, 0, 0], ["Sc", "4i", 0, 0, 0.3303], ["Sc", "4j", 0.5, 0, 0.1655], ["Ti", "2d", 0.5, 0, 0.5], ["Ni", "4h", 0, 0.226, 0.5], ["Ni", "8l", 0, 0.2659, 0.1548]], "relaxed_in": "r²SCAN", "starting_structure": "a calculated one from the Alexandria database"}, "values": {"sites": {"Sc1": {"Vzz_1e21_V_per_m2": -1.63, "asymmetry": 0.45, "Vzz_axis": "along b", "isotope": "45Sc", "quadrupole_coupling_size_MHz": 8.65, "highest_NQR_line_MHz": 1.81}, "Sc2": {"Vzz_1e21_V_per_m2": 0.81, "asymmetry": 0.99, "isotope": "45Sc", "quadrupole_coupling_size_MHz": 4.33, "highest_NQR_line_MHz": 0.83}, "Sc3": {"Vzz_1e21_V_per_m2": -0.14, "asymmetry": 0.93, "Vzz_axis": "along b", "isotope": "45Sc", "quadrupole_coupling_size_MHz": 0.771, "highest_NQR_line_MHz": 0.15}, "Ti": {"Vzz_1e21_V_per_m2": -0.52, "asymmetry": 0.53, "isotope": "49Ti", "quadrupole_coupling_size_MHz": 3.1, "highest_NQR_line_MHz": 0.645}, "Ni1": {"Vzz_1e21_V_per_m2": null}, "Ni2": {"Vzz_1e21_V_per_m2": null}}}, "ground_state": {"method": "r²SCAN", "program": "dft", "energy_above_hull_meV_per_atom": 18, "magnetic_order": "none"}, "notes_on_the_results": {"notes": ["In 10²¹ V/m², Vzz comes out as −0.75 (asymmetry 0.58) at Ni1 and −0.42 (asymmetry 0.27) at Ni2. That isn't given as a value, since it changes much with the k-points.", "At Sc3, a coarser mesh of k-points changes the gradient by 15%.", "At Ti, a coarser mesh of k-points may change the gradient by up to a quarter, or by 0.04 × 10²¹ V/m² where it is small.", "Where the asymmetry is near 1, Vzz's sign and axis say little."]}, "run_times": {"this_property": ["r²SCAN single point with electric field gradients (12 atoms, 1,080 k-points): 23 s on 16 vCPUs (AMD EPYC).", "r²SCAN single point with electric field gradients (12 atoms, 480 k-points): 37 s on 4 vCPUs (AMD EPYC).", "Together these used 8.6 vCPU-minutes."]}}